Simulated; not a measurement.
{"formula": "PON", "space_group": "Cc", "property": "effective masses", "method": {"name": "r²SCAN without spin–orbit coupling or phonons, as the bare bands' conductivity masses, averaged over each edge's carriers at 300 K", "program": "The DFT code and BoltzTraP2 26.3.1", "known_error": "In our tests against HSE06 with spin–orbit coupling, r²SCAN's mean masses were 8% off for the electrons of 12 semiconductors and 13% off for the holes of nine, which were mostly too light."}, "notes": ["A carrier's mass is the harmonic mean over directions.", "The distance to the next band is the least at one k-point, among the states within 0.1 eV of the edge.", "Coordinates of k are in the reciprocal axes of the conventional cell.", "The remaining notes are on the crystal's structure and ground state.", "The gap in r²SCAN is typically 20 to 30% too narrow, by our tests."], "structure": {"cell": {"a": 13.278, "b": 4.577, "c": 8.501, "beta": 128.21}, "sites": [["P", "4a", 0, 0.0383, 0], ["P", "4a", 0.1534, 0.2452, 0.8915], ["P", "4a", 0.3338, 0.2584, 0.6111], ["O", "4a", 0.2167, 0.4373, 0.4308], ["O", "4a", 0.2819, 0.0626, 0.0658], ["O", "4a", 0.4344, 0.2528, 0.5719], ["N", "4a", 0.0579, 0.2682, 0.9378], ["N", "4a", 0.1079, 0.1516, 0.6826], ["N", "4a", 0.3826, 0.3541, 0.8199]], "relaxed_in": "r²SCAN", "starting_structure": "a calculated one from the Alexandria database"}, "values": {"electron_mass_mₑ": 0.92, "electron_masses_by_direction_mₑ": {"at 9° from the normal to the bc plane": 0.7, "along b": 0.99, "at 9° from c": 1.2}, "electron_density_of_states_mass_mₑ": 0.84, "effective_density_of_conduction_states_at_300_K_per_cm3": 1.9e+19, "conduction_bottom_at": "Γ", "distance_to_the_next_conduction_band_eV": 0.45, "hole_mass_mₑ": 2.6, "hole_masses_by_direction_mₑ": {"at 6° from c": 1.2, "along b": 4.3, "at 6° from the normal to the bc plane": 8.2}, "hole_density_of_states_mass_mₑ": 5.4, "effective_density_of_valence_states_at_300_K_per_cm3": 3.1e+20, "valence_top_at": "near k = (0, 0.59, 0)", "distance_to_the_next_valence_band_eV": 0.29}, "ground_state": {"method": "r²SCAN", "program": "dft", "energy_above_hull_meV_per_atom": 55, "magnetic_order": "none"}, "notes_on_the_results": {"notes": ["The remaining notes are on the crystal's structure and ground state.", "The crystal lies 55 meV per atom above another structure of this formula, one from the Materials Project in space group I2_12_12_1."]}, "run_times": {"this_property": ["r²SCAN single point with band energies, 5 runs (18 atoms, 45 k-points): from 13 s (bands at 85 k-points) to 18 s (bands at 259 k-points) on 16 vCPUs (AMD EPYC), summing to 78 s.", "r²SCAN single point with band energies (18 atoms, 45 k-points, bands at 1 k-point): 9 s on 4 vCPUs (AMD EPYC).", "BoltzTraP2, band interpolation and Boltzmann transport (18 atoms, 4 bands, 596 irreducible k-points): 10 s on 4 vCPUs (Intel Xeon).", "Together these used 22 vCPU-minutes."]}}